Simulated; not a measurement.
{"formula": "YFe2GeSi", "space_group": "I4mm", "property": "magnetic moments under pressure", "method": {"name": "r²SCAN, from cells of slightly less and more volume with the shape and atoms relaxed, at 0 K", "program": "dft", "known_error": "In our tests of r²SCAN on three strongly magnetic metals, the net moment's fall with pressure was within 12% of the measured one in two of them, but three times too small in YFe₂, and in 29 crystals whose d ln m/d ln V was 1 or more, another meta-GGA found no magnetic order in half, and typically differed by a factor of two in the rest."}, "notes": ["The remaining notes are on the crystal's structure and ground state.", "r²SCAN puts the magnetic metals Cr, Fe and Co too low in energy beside many of their compounds, so one that has been made can seem unstable, most of all where that element is among its competing phases.", "r²SCAN can give a metal moments that are too large, or that the real one lacks, and can choose the wrong order."], "values": {"log_moment_slope_with_log_volume": 0.63, "hydrostatic_bulk_modulus_GPa": 120}, "structure": {"cell": {"a": 3.891, "c": 10.663}, "sites": [["Y", "2a", 0, 0, 0], ["Fe", "4b", 0, 0.5, 0.2426], ["Ge", "2a", 0, 0, 0.3844], ["Si", "2a", 0, 0, 0.6129]], "relaxed_in": "r²SCAN", "starting_structure": "a calculated one from the Open Quantum Materials Database"}, "ground_state": {"method": "r²SCAN", "program": "dft", "energy_above_hull_meV_per_atom": 8, "magnetic_order": "ferromagnetic"}, "notes_on_the_results": {"notes": ["With 2% less and more volume (steps of 0.02 in ln V), and the shape and atoms relaxed, in the same magnetic order, the pressure changes by +2.51 and −2.30 GPa, which is a bulk modulus of 120 GPa. Each 1% of volume changes a by 0.34% and c by 0.32%.", "The integral of the spin density's size, which is 1.22 μB per atom, changes by −1.27% when squeezed and by +1.26% when stretched, so d ln m/d ln V is 0.63. The net moment changes by −0.043 and +0.044 μB per formula unit."]}, "run_times": {"this_property": ["r²SCAN relaxation in a fixed cell, 5 runs (5 atoms, 1,125 k-points, spin-polarised): from 10 s (2 steps) to 16 s (3 steps) on 16 vCPUs (AMD EPYC), summing to 67 s."]}}